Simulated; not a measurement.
{"material": "amorphous SiO₂/largely crystalline HfO₂ with an oxide layer of 75% Al and 25% Ti", "family": "dipole layers between amorphous silica and largely crystalline hafnia", "design": {"dopant": "Al", "codopant": "Ti", "share": 25}, "added_cations_1e14_per_cm2": {"Al": 5.44, "Ti": 1.81}, "method": "Learned potentials made this structure. NEP89 quenched the two films, and PET-MAD relaxed them, and then, with every mass set to 25 u, melted the middle of the stack at 5000 K, held it at 3200 K for 4.5 ps, cooled it to 1400 K in 9 ps and then to 100 K, and relaxed it. r²SCAN at 500 eV (PAW, Γ point, dipole correction) then relaxed it for up to 12 steps, towards 0.12 eV/Å. Atoms tagged 0 stayed where the potentials put them, and those tagged 2 moved as one body. The undoped stacks' and crystalline oxides' values were calculated beforehand in the DFT code, with the same PAW files. A threshold shift is the vacuum step of a blank, which is the same stack with a layer of HfO₂, less this stack's.", "check_against_measurements": "This method missed its check: for six elements, differences between mean shifts were 0.32 V off, where 0.25 was allowed and predicting no change gives 0.44. That supports a large change's direction, and not its size. The other quantities are unchecked. Measured with Al alone, in other stacks: +40 mV for each 10¹⁴/cm² (Suarez-Segovia et al., IEEE Electron Device Letters), and +0.12 V for 0.56 nm of its oxide (Zheng et al., IEEE Transactions on Electron Devices, 2022). Measured with Ti alone, in other stacks: about +0.25 V for 1 nm of its oxide (Maeng et al., Applied Physics Letters 96, 082905, 2010).", "limits": "There is no silicon channel, gate metal or fixed charge, and the layer was put at the interface by hand. The potentials have no explicit long-range electrostatics. PET-MAD's energies favour large dipoles more than r²SCAN's do, so it probably exaggerates differences between layers. The slab's free faces can set its gap. The melt's height is fixed by an assumed volume for each oxide, which the added thickness mostly repeats.", "note": "This is one small glass. Its step scatters from glass to glass by 0.6 to 1.2 V, depending on the layer, so only the mean of many is a prediction. A state's shares are as the DFT code divides it among the atoms, and another division would give other shares.", "zero_of_the_shifts": "The blank only adds HfO₂ to HfO₂, which should shift nothing, yet its vacuum step lies 0.26 ± 0.05 V from that of the stack with no layer, for an unknown cause. So the zero of these shifts is unsure by about that much, and those from the blank were mostly more negative than the measured ones.", "threshold_shift_of_all_cells_V": {"mean": 0.167, "standard_error": 0.069, "cells": 128, "mean_from_the_stack_with_no_layer": 0.431}, "r2SCAN": {"vacuum_step_hafnia_less_silica_eV": -1.467, "slab_gap_eV": 3.357, "highest_filled_state_shares": {"O": 0.94, "Si": 0.0, "Hf": 0.05, "Al": 0.0, "Ti": 0.0}, "lowest_empty_state_shares": {"O": 0.19, "Si": 0.0, "Hf": 0.05, "Al": 0.0, "Ti": 0.76}, "threshold_shift_V": 0.671, "largest_force_left_eV_per_angstrom": 0.072, "dopants": {"Al": {"effective_coordination_number": 4.52, "oxygen_bond_angstrom": 1.811, "share_of_its_oxygens_on_Si": 0.26, "share_of_its_oxygens_on_Hf": 0.7}, "Ti": {"effective_coordination_number": 3.26, "oxygen_bond_angstrom": 1.834, "share_of_its_oxygens_on_Si": 0.14, "share_of_its_oxygens_on_Hf": 0.71}}, "Si_O_Si_bridges": 45, "oxygens_on_one_Si": 6, "O_O_bonds": 0}, "structure_from_the_learned_potentials": {"cell_angstrom": [10.5, 10.5, 29.0], "elements": "O Si O O Si O O O Si O O O Si Si O O Si O O Si Si Si O O O O O O O Si Si O O Si O Si Si O Si O O O O O O O Si O O Si O Si O Si O Si O O O Si O O O Si O O Si Si O O O O O O Hf O O Hf O Hf O Hf O O Hf O O O O O O Hf O O Hf Hf O O Hf O Hf O O O O O O Hf Hf Hf O Hf O Hf Hf O Hf O O O O Hf O O O Hf Hf O O Hf O O O Hf O O Hf O O O Hf O O O O Al Al Al O O O O O O O O O O Al Al O Ti O Ti Al", "tags": "111010011110011110000000011011011100110100001000111110100110100100001011222122221211212122112121111122112111112221121122112212211222121112221221111111111111111111111", "positions_angstrom": [[0.587, 8.914, 12.451], [9.664, 9.615, 12.252], [5.956, 6.124, 9.365], [5.727, 4.44, 7.575], [5.981, 8.276, 11.262], [9.86, 3.636, 6.175], [4.069, 10.345, 7.914], [7.374, 7.842, 10.55], [0.472, 1.735, 12.065], [6.842, 3.761, 9.87], [6.088, 7.746, 12.797], [3.89, 1.062, 5.571], [5.192, 7.603, 6.359], [6.103, 0.719, 12.268], [0.072, 3.261, 12.254], [3.205, 5.83, 9.418], [1.647, 6.278, 9.614], [2.062, 2.992, 5.924], [9.553, 6.292, 6.333], [6.739, 4.906, 8.733], [4.602, 10.347, 6.369], [10.162, 10.208, 6.801], [0.714, 2.523, 8.111], [4.682, 3.587, 5.487], [3.867, 2.398, 7.83], [8.509, 8.896, 13.145], [2.001, 1.501, 12.572], [0.279, 1.008, 6.004], [8.723, 2.015, 9.378], [8.446, 8.622, 9.628], [3.622, 2.554, 6.21], [1.0, 5.19, 10.638], [4.591, 1.371, 12.463], [7.348, 7.948, 13.796], [6.201, 0.14, 6.536], [4.479, 6.776, 9.203], [2.013, 8.434, 11.833], [0.61, 1.419, 10.486], [4.22, 1.172, 8.856], [3.337, 1.256, 10.177], [7.399, 4.626, 5.599], [4.439, 8.884, 5.661], [8.222, 4.952, 8.046], [5.248, 6.187, 5.565], [5.845, 1.417, 9.239], [1.017, 6.368, 8.041], [5.783, 4.693, 5.982], [9.318, 7.638, 8.669], [2.648, 7.493, 12.94], [0.536, 4.829, 12.19], [1.686, 7.734, 10.374], [3.207, 0.822, 11.741], [9.882, 0.686, 12.67], [8.778, 4.847, 6.5], [5.948, 9.887, 11.401], [7.301, 9.563, 7.039], [8.658, 9.953, 6.26], [9.227, 4.563, 15.373], [2.98, 9.734, 11.696], [10.303, 7.266, 7.425], [6.497, 0.612, 13.838], [10.142, 0.188, 8.355], [4.367, 7.405, 7.73], [7.161, 2.174, 9.916], [7.586, 9.566, 8.642], [0.325, 8.695, 6.771], [10.347, 1.604, 9.123], [0.586, 2.57, 6.496], [7.118, 1.702, 11.489], [6.732, 8.081, 6.636], [9.288, 9.515, 10.678], [4.652, 7.856, 10.431], [8.734, 9.315, 21.498], [5.235, 6.592, 21.698], [1.736, 8.066, 23.083], [6.938, 10.411, 19.842], [3.477, 1.67, 23.507], [10.482, 0.23, 21.977], [5.228, 4.063, 21.501], [10.482, 5.479, 21.984], [10.096, 7.906, 19.439], [5.237, 8.065, 23.088], [1.987, 7.258, 18.319], [8.828, 1.13, 18.448], [6.983, 0.228, 21.984], [1.324, 9.719, 17.531], [6.981, 1.668, 23.512], [3.314, 5.474, 19.971], [10.485, 9.361, 23.45], [1.733, 6.592, 21.696], [6.881, 8.696, 15.198], [8.918, 3.13, 19.643], [1.732, 1.342, 21.691], [6.627, 1.554, 16.127], [8.729, 2.815, 23.088], [1.513, 8.861, 19.485], [4.134, 5.361, 17.208], [4.478, 0.246, 15.538], [7.313, 4.615, 16.247], [4.254, 8.656, 17.262], [1.729, 2.814, 23.085], [6.988, 9.362, 23.461], [10.338, 2.395, 16.664], [7.125, 5.392, 19.828], [3.484, 6.922, 23.507], [3.948, 2.885, 15.18], [1.481, 4.34, 17.327], [5.163, 4.972, 19.094], [0.565, 7.686, 16.754], [3.418, 10.484, 17.176], [10.481, 1.667, 23.508], [3.483, 5.479, 21.982], [8.734, 6.592, 21.696], [3.274, 3.524, 16.908], [1.759, 4.319, 19.418], [8.732, 1.345, 21.695], [8.75, 6.359, 18.898], [10.11, 6.083, 17.345], [3.487, 9.364, 23.459], [10.486, 6.919, 23.512], [0.46, 2.598, 19.298], [8.794, 9.615, 19.214], [5.24, 9.312, 21.502], [5.233, 1.341, 21.698], [2.237, 1.656, 17.295], [8.736, 8.066, 23.085], [6.982, 5.477, 21.986], [10.306, 5.12, 19.868], [8.709, 4.131, 17.9], [3.482, 0.228, 21.981], [6.972, 4.11, 23.462], [1.739, 9.313, 21.498], [3.557, 3.357, 18.865], [5.229, 2.816, 23.087], [7.061, 2.616, 19.768], [0.14, 10.433, 19.806], [6.651, 1.465, 18.218], [8.723, 4.064, 21.504], [6.987, 6.918, 23.513], [1.729, 4.063, 21.502], [5.374, 9.004, 19.113], [10.475, 4.11, 23.458], [3.478, 4.113, 23.459], [2.452, 7.064, 15.852], [0.193, 7.048, 14.826], [9.449, 5.916, 14.211], [3.542, 7.033, 17.386], [6.204, 10.325, 15.582], [1.58, 5.076, 13.423], [4.979, 7.024, 18.886], [7.491, 8.028, 18.978], [6.043, 3.67, 17.582], [3.393, 9.605, 19.593], [9.728, 5.69, 12.532], [6.684, 9.776, 17.354], [6.406, 3.807, 14.651], [7.839, 6.54, 14.368], [4.826, 0.711, 18.364], [7.53, 8.23, 16.899], [1.884, 6.628, 14.213], [9.226, 8.746, 17.093], [0.437, 1.333, 17.883], [7.387, 6.437, 17.06], [5.54, 2.254, 14.718], [10.231, 4.238, 16.811]]}, "structure_after_r2SCAN": {"cell_angstrom": [10.5, 10.5, 29.0], "elements": "O Si O O Si O O O Si O O O Si Si O O Si O O Si Si Si O O O O O O O Si Si O O Si O Si Si O Si O O O O O O O Si O O Si O Si O Si O Si O O O Si O O O Si O O Si Si O O O O O O Hf O O Hf O Hf O Hf O O Hf O O O O O O Hf O O Hf Hf O O Hf O Hf O O O O O O Hf Hf Hf O Hf O Hf Hf O Hf O O O O Hf O O O Hf Hf O O Hf O O O Hf O O Hf O O O Hf O O O O Al Al Al O O O O O O O O O O Al Al O Ti O Ti Al", "tags": "111010011110011110000000011011011100110100001000111110100110100100001011222122221211212122112121111122112111112221121122112212211222121112221221111111111111111111111", "positions_angstrom": [[0.572, 8.86, 12.445], [9.654, 9.571, 12.248], [5.947, 6.116, 9.376], [5.727, 4.44, 7.575], [5.957, 8.314, 11.172], [9.86, 3.636, 6.175], [4.069, 10.345, 7.914], [7.361, 7.832, 10.521], [0.464, 1.693, 12.055], [6.845, 3.767, 9.868], [5.994, 7.818, 12.705], [3.89, 1.062, 5.571], [5.192, 7.603, 6.359], [6.136, 0.689, 12.176], [0.026, 3.212, 12.183], [3.209, 5.828, 9.424], [1.649, 6.275, 9.596], [2.062, 2.992, 5.924], [9.553, 6.292, 6.333], [6.739, 4.906, 8.733], [4.602, 10.347, 6.369], [10.162, 10.208, 6.801], [0.714, 2.523, 8.111], [4.682, 3.587, 5.487], [3.867, 2.398, 7.83], [8.485, 8.836, 13.108], [2.003, 1.501, 12.565], [0.279, 1.008, 6.004], [8.731, 2.031, 9.354], [8.446, 8.618, 9.619], [3.622, 2.554, 6.21], [0.991, 5.164, 10.584], [4.617, 1.357, 12.443], [7.27, 7.904, 13.69], [6.201, 0.14, 6.536], [4.479, 6.776, 9.203], [2.004, 8.409, 11.807], [0.604, 1.354, 10.481], [4.22, 1.172, 8.856], [3.344, 1.228, 10.183], [7.399, 4.626, 5.599], [4.439, 8.884, 5.661], [8.222, 4.952, 8.046], [5.248, 6.187, 5.565], [5.848, 1.436, 9.213], [1.017, 6.368, 8.041], [5.783, 4.693, 5.982], [9.318, 7.638, 8.669], [2.609, 7.409, 12.876], [0.466, 4.782, 12.102], [1.675, 7.741, 10.338], [3.204, 0.804, 11.741], [9.9, 0.632, 12.688], [8.778, 4.847, 6.5], [5.931, 9.928, 11.231], [7.301, 9.563, 7.039], [8.658, 9.953, 6.26], [9.045, 4.462, 15.172], [2.976, 9.718, 11.737], [10.303, 7.266, 7.425], [6.538, 0.488, 13.716], [10.142, 0.188, 8.355], [4.367, 7.405, 7.73], [7.168, 2.184, 9.883], [7.586, 9.566, 8.642], [0.325, 8.695, 6.771], [10.347, 1.604, 9.123], [0.586, 2.57, 6.496], [7.14, 1.711, 11.453], [6.732, 8.081, 6.636], [9.281, 9.506, 10.675], [4.618, 7.897, 10.374], [8.507, 9.097, 21.308], [5.008, 6.375, 21.507], [1.509, 7.849, 22.893], [6.695, 10.285, 19.65], [3.25, 1.453, 23.317], [10.255, 0.012, 21.787], [5.001, 3.845, 21.311], [10.255, 5.261, 21.794], [9.907, 7.794, 19.185], [5.01, 7.848, 22.898], [1.784, 7.204, 18.178], [8.609, 1.028, 18.258], [6.756, 0.011, 21.794], [1.14, 9.691, 17.32], [6.754, 1.45, 23.322], [3.096, 5.308, 19.776], [10.258, 9.144, 23.26], [1.506, 6.374, 21.505], [6.767, 8.603, 15.082], [8.718, 2.933, 19.426], [1.505, 1.125, 21.501], [6.465, 1.503, 15.948], [8.502, 2.597, 22.898], [1.34, 8.826, 19.284], [3.927, 5.33, 16.984], [4.396, 0.107, 15.219], [7.117, 4.5, 16.051], [3.977, 8.648, 17.156], [1.502, 2.596, 22.894], [6.761, 9.144, 23.27], [10.124, 2.3, 16.411], [6.886, 5.276, 19.635], [3.258, 6.704, 23.317], [3.772, 2.734, 15.002], [1.256, 4.268, 17.134], [4.949, 4.905, 18.872], [0.326, 7.606, 16.639], [3.243, 10.458, 16.785], [10.254, 1.45, 23.318], [3.256, 5.261, 21.792], [8.507, 6.375, 21.506], [3.066, 3.511, 16.664], [1.546, 4.139, 19.228], [8.505, 1.128, 21.505], [8.545, 6.22, 18.737], [9.874, 5.976, 17.163], [3.26, 9.147, 23.268], [10.259, 6.702, 23.321], [0.298, 2.432, 19.044], [8.578, 9.501, 18.998], [5.013, 9.095, 21.312], [5.006, 1.124, 21.508], [2.045, 1.604, 16.979], [8.509, 7.848, 22.895], [6.755, 5.26, 21.795], [10.093, 4.94, 19.671], [8.506, 3.986, 17.704], [3.255, 0.011, 21.791], [6.746, 3.893, 23.272], [1.512, 9.096, 21.307], [3.351, 3.254, 18.586], [5.002, 2.599, 22.896], [6.849, 2.511, 19.552], [-0.099, 10.294, 19.647], [6.421, 1.36, 18.019], [8.496, 3.847, 21.314], [6.76, 6.701, 23.322], [1.502, 3.846, 21.311], [5.093, 8.957, 18.968], [10.248, 3.893, 23.268], [3.251, 3.896, 23.269], [2.246, 7.074, 15.74], [0.006, 6.979, 14.691], [9.294, 5.827, 14.05], [3.331, 6.992, 17.246], [6.136, 10.258, 15.401], [1.461, 5.034, 13.37], [4.722, 6.969, 18.712], [7.293, 7.904, 18.752], [5.813, 3.611, 17.378], [3.192, 9.62, 19.572], [9.636, 5.628, 12.378], [6.499, 9.711, 17.184], [6.21, 3.715, 14.439], [7.684, 6.444, 14.163], [4.57, 0.633, 18.068], [7.316, 8.121, 16.783], [1.72, 6.608, 14.119], [9.015, 8.689, 16.919], [0.28, 1.232, 17.583], [7.177, 6.313, 16.865], [5.362, 2.16, 14.505], [10.017, 4.142, 16.619]]}, "run_times": ["melt and quench of 2 cells with the learned potential PET-MAD, 64 runs (165 atoms): 2,324 to 6,083 s each on 4 vCPUs (AMD EPYC, Intel Xeon).", "r²SCAN relaxation, 128 runs (165 atoms): 109 to 715 s each on 16 vCPUs (AMD EPYC, Intel Xeon).", "HSE06 single point, 4 runs (165 atoms): 461 to 932 s each on 16 vCPUs (AMD EPYC, Intel Xeon)."]}